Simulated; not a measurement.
{"formula": "SrLaCoFeO6", "space_group": "Cm", "property": "refractive index and optical absorption", "method": {"name": "r²SCAN+U by independent particles, moved to HSE06's gap, without excitons, local fields, phonons or spin–orbit coupling", "program": "dft", "known_error": "We have no test on magnets, and in our tests on 54 other crystals with direct gaps over 1.2 eV, it missed the refractive index measured below the gap by 3% on average."}, "notes": ["Those differ slightly, which adds to the error of any difference between the runs, and can by itself fail a check.", "In a magnet one shift for all transitions is crude, and those within an ion's own shell, which colour many such crystals, are missing. r²SCAN+U misplaces the f levels of La, so the transitions from or to them are unreliable.", "HSE06 can hold up moments and open a false gap in a compound that is really a metal, as many with one d electron or a mixed valence are.", "The onsets share the error of HSE06's gap. In our tests on 44 magnetic insulators of 3d metals, HSE06 missed the measured gap, mostly an edge of absorption, by 0.7 eV on average, and was usually too wide.", "Coordinates of k are in the reciprocal axes of the conventional cell.", "The remaining notes are on the crystal's structure and ground state.", "In our tests on oxides, the gap in r²SCAN with a U missed measured ones by 0.5 eV on average, and was about as often too wide as too narrow.", "r²SCAN+U can choose the wrong magnetic order, or give one to a crystal that really has none."], "structure": {"cell": {"a": 9.417, "b": 5.428, "c": 5.477, "beta": 125.46}, "sites": [["Sr", "2a", 0, 0, 0], ["La", "2a", 0.4993, 0, 0.4966], ["Co", "2a", 0.75, 0, 0.2497], ["Fe", "2a", 0.2496, 0, 0.7493], ["O", "2a", 0.5025, 0, 0.9518], ["O", "2a", 0.9969, 0, 0.5355], ["O", "4b", 0.2261, 0.2569, 0.4754], ["O", "4b", 0.2732, 0.2499, 0.0308]], "relaxed_in": "r²SCAN+U (U = 2.3 eV on Co and 2.5 eV on Fe)", "starting_structure": "a calculated one from the Materials Project"}, "values": {"refractive_index_at_long_wavelengths": 3.17, "electronic_permittivity": 10.1, "refractive_index_at_589_nm": 2.57, "refractive_index_at_589_nm_by_polarisation": {"at 26° from c": 2.46, "along b": 2.68, "at 61° from a": 2.58}, "birefringence_at_long_wavelengths": 0.017, "birefringence_at_589_nm": 0.226, "abbe_number": null, "onset_of_direct_absorption_at_1_per_μm_eV": 1.7, "onset_above_band_gap_eV": 0.82, "onset_of_direct_absorption_at_10_per_μm_eV": 1.72, "direct_absorption_at_589_nm_per_μm": 43, "efficiency_of_an_ideal_solar_cell_0.5_μm_thick_by_direct_absorption_percent": 11.8}, "ground_state": {"method": "r²SCAN+U", "program": "dft", "energy_above_hull_meV_per_atom": 2, "magnetic_order": "ferromagnetic"}, "notes_on_the_results": {"notes": ["Every transition is moved up by 0.78 eV, which makes the least direct gap 1.70 eV, as in HSE06. The band gap in HSE06 is 0.88 eV, and without phonons nothing is absorbed between the two.", "The transition across r²SCAN+U's least direct gap, at the zone-boundary point k = (0, 0, 0.5), is allowed: its Kane energy 2|p|²/m is 2.14 eV, as a mean over polarisations. That is summed over the 2 transitions within about 0.03 eV of the lowest. Another strong transition lies only 0.15 eV higher, and isn't counted.", "Up to 9 eV, the mean ε₂, smoothed, has peaks of 25 at 1.8 eV, 6.0 at 4.0 eV and 3.6 at 7.1 eV.", "Light of 589 nm lies above the direct gap, so the index there is the real part of a complex one, which we haven't tested and which can change fast with the wavelength. The mean index doesn't rise from 656 nm to 486, where it is 3.20 and 1.98, so it has no Abbe number.", "Sunlight (AM1.5G) offers 52.1 mA/cm² above the band gap of 0.88 eV, of which a film 500 nm thick on a mirror, with no reflection at its front, absorbs 22.6 by direct transitions. With only the radiative loss of a perfect absorber with that gap, a film's efficiency would be 11.8%. With so indirect a gap a real film also absorbs with a phonon's help, as silicon does, and could be far more efficient.", "The remaining notes are on the crystal's structure and ground state.", "The crystal's relaxation began in space group R3m with 20 atoms in the primitive cell, and didn't keep that symmetry."]}, "run_times": {"this_property": ["HSE06 single point with band energies (10 atoms, 4×4×4 k-mesh, bands at 3 k-points, spin-polarised): 61 s on 16 vCPUs (AMD EPYC).", "PBEsol+U single point, 6 runs (10 atoms, 3×3×3 k-mesh, spin-polarised): 10 to 18 s each on 4 vCPUs (AMD EPYC), summing to 93 s.", "PBEsol+U search for the lowest filling of the orbitals (10 atoms, 3×3×3 k-mesh, spin-polarised, light settings): 2.4 min on 4 vCPUs (AMD EPYC).", "HSE06 single point with band energies (10 atoms, 4×4×4 k-mesh, bands at 3 k-points, spin-polarised): 2.2 min on 16 vCPUs (AMD EPYC).", "r²SCAN+U single point with independent-particle optics, 2 runs (10 atoms, 7×7×7 k-mesh, spin-polarised): 89 s (1 k-point for the optics, 41 empty bands) and 15 min (54 empty bands) on 16 vCPUs (AMD EPYC).", "Together these used 5.4 vCPU-hours."]}}